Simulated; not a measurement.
{"formula": "In(TeO3)F", "space_group": "P2_1/c", "property": "Seebeck coefficient against doping and temperature", "of": {"carriers": "electrons"}, "method": {"name": "Boltzmann equation at a constant relaxation time, on r²SCAN's bands with spin–orbit coupling and without rVV10", "program": "The DFT code and BoltzTraP2 26.3.1", "known_error": "In our only tests with gaps over 1 eV in r²SCAN, on three oxides and TiCoSb, whose gaps reach 2.2 eV, it fell short of all 14 measured coefficients, typically by a third. Our checks add no k-points between the lines that a note describes, so a value can occasionally be off by several times what they show, above all where many bands cross near an edge, as in a supercell."}, "notes": ["Each mass is that of one parabolic band with as many electrons and the same conductivity or Seebeck coefficient.", "The values without an axis are for grains of all orientations side by side. In so low a symmetry the axes are the conductivity's principal ones, which are found anew at each doping and temperature.", "While one sign of carrier conducts, the coefficient depends on how the relaxation time changes with energy, and not on its length. The second set of values has scattering in proportion to the density of states, which in doped crystals missed measurements by more, nearly always falling short, and sometimes had the wrong sign.", "The highest power factor is sought among the dopings of 10¹⁷ to 10²¹ per cm³ that give the coefficient the carriers' own sign, and leave the Fermi level within 0.5 eV of the gap.", "Doping only moves the Fermi level in the static crystal's bands, which is crude at 10²¹ per cm³. Phonon drag and polarons are left out, and whether the crystal can be so doped or so heated isn't calculated.", "The remaining notes are on the crystal's structure and ground state.", "The gap in r²SCAN+rVV10 is typically 20 to 30% too narrow, by our tests."], "structure": {"cell": {"a": 8.135, "b": 5.359, "c": 7.87, "beta": 88.37}, "sites": [["In", "4e", 0.1379, 0.2276, 0.3238], ["Te", "4e", 0.2974, 0.706, 0.1359], ["O", "4e", 0.0988, 0.5994, 0.668], ["O", "4e", 0.161, 0.0766, 0.5695], ["O", "4e", 0.2707, 0.5656, 0.3576], ["F", "4e", 0.3777, 0.051, 0.2781]], "relaxed_in": "r²SCAN+rVV10", "starting_structure": "a measured one from the Crystallography Open Database"}, "values": {"net_doping_per_cm3": [1e+18, 1e+19, 1e+20, 1e+21], "seebeck_coefficient_microvolt_per_K": {"300 K": [-600, -402, -212, -60], "600 K": [-683, -485, -289, -108], "900 K": [-726, -528, -331, -142]}, "seebeck_coefficient_with_scattering_by_density_of_states_microvolt_per_K": {"300 K": [-550, -354, -173, -40], "600 K": [-644, -447, -253, -76], "900 K": [-689, -490, -294, -106]}, "seebeck_coefficient_by_axis_microvolt_per_K": {"best conducting": {"300 K": [-600, -403, -212, -54], "600 K": [-675, -477, -280, -103], "900 K": [-719, -520, -323, -142]}, "second": {"300 K": [-612, -414, -224, -65], "600 K": [-696, -498, -301, -105], "900 K": [-730, -532, -333, -126]}, "third": {"300 K": [-581, -383, -197, -70], "600 K": [-684, -486, -292, -126], "900 K": [-742, -544, -348, -165]}}, "conductivity_over_relaxation_time_1e18_per_ohm_m_s": {"300 K": [0.019, 0.19, 1.9, 17], "600 K": [0.018, 0.18, 1.7, 16], "900 K": [0.016, 0.16, 1.6, 15]}, "conductivity_over_relaxation_time_by_axis_1e18_per_ohm_m_s": {"best conducting": {"300 K": [0.031, 0.31, 3.1, 26], "600 K": [0.028, 0.28, 2.7, 24], "900 K": [0.025, 0.25, 2.4, 22]}, "second": {"300 K": [0.016, 0.16, 1.5, 16], "600 K": [0.016, 0.16, 1.6, 15], "900 K": [0.015, 0.15, 1.5, 14]}, "third": {"300 K": [0.011, 0.11, 0.99, 8.4], "600 K": [0.0091, 0.091, 0.89, 8.5], "900 K": [0.0088, 0.088, 0.87, 8.6]}}, "fermi_level_above_the_conduction_band_bottom_eV": {"300 K": [-0.12, -0.06, 0.01, 0.15], "600 K": [-0.29, -0.17, -0.04, 0.14], "900 K": [-0.48, -0.3, -0.12, 0.11]}, "conductivity_mass_in_electron_masses": {"300 K": [1.5, 1.5, 1.5, 1.7], "600 K": [1.6, 1.6, 1.6, 1.8], "900 K": [1.7, 1.7, 1.8, 1.9]}, "seebeck_mass_in_electron_masses": {"300 K": [2.3, 2.3, 2.3, 2.0], "600 K": [2.2, 2.2, 2.2, 2.0], "900 K": [2.0, 2.0, 2.0, 1.9]}, "highest_power_factor_over_relaxation_time_1e10_W_per_m_K2_s": {"300 K": 9.5, "600 K": 21, "900 K": 30}, "doping_at_that_power_factor_per_cm3": {"300 K": 2e+20, "600 K": 5e+20, "900 K": 7e+20}, "seebeck_coefficient_at_that_power_factor_microvolt_per_K": {"300 K": -147, "600 K": -161, "900 K": -168}, "gap_of_these_bands_eV": 3.98}, "ground_state": {"method": "r²SCAN+rVV10", "program": "dft", "energy_above_hull_meV_per_atom": 0, "magnetic_order": "none"}, "notes_on_the_results": {"notes": ["The bands have a gap of 3.98 eV, against a gap of 4.01 eV without spin–orbit coupling.", "Within 0.3 eV of their bottom, the conduction bands have minima at a point near k = (0.5, 0.18, 0) (2 valleys). Here k is in the reciprocal axes of the conventional cell. Valleys with a barrier of under 15 meV between them count as one. Where two bands cross, the interpolation can make the crossing look like a valley.", "The sums count the calculated bands' states within 1.2 eV of the band edges, with BoltzTraP2's limit on the Fermi function's argument (fd._FD_XMAX) set to 60. For the second set, our script finds the mean squared velocity at each energy in bins of 0.005 meV, on up to eight randomly shifted k-meshes.", "BoltzTraP2 interpolated the bands from 473 k-points that symmetry leaves distinct, and misses further points near the edges by about 1 meV. The crystal's lattice planes lie up to 8.1 Å apart, so each k-point near a band edge was put on a line of 12 across the zone, at right angles to those planes. As a check, the sums were repeated with lines of half as many, and with a Fourier series that is smoother from one line to the next, each time with other random shifts. That changes the given tables of Seebeck coefficients and conductivities by 2% or less, with a coefficient's size taken as at least 86 μV/K and at most 500."]}, "run_times": {"this_property": ["r²SCAN single point (24 atoms, 24 k-points): 13 s on 4 vCPUs (AMD EPYC).", "r²SCAN single point (24 atoms, 120 k-points): 9 s on 16 vCPUs (AMD EPYC).", "r²SCAN single point with band energies, 2 runs (24 atoms, 24 k-points): 7 s (bands at 32 k-points) and 13 s (bands at 89 k-points) on 16 vCPUs (AMD EPYC).", "r²SCAN+SOC single point with band energies, 3 runs (24 atoms, 24 k-points): from 28 s (bands at 39 k-points) to 60 s (bands at 98 k-points) on 16 vCPUs (AMD EPYC), summing to 2.4 min.", "r²SCAN+SOC single point with band energies, 2 runs (24 atoms, 24 k-points, bands at 140 k-points): 1.7 to 2.9 min each on 16 vCPUs (Intel Xeon).", "BoltzTraP2, band interpolation and Boltzmann transport, 3 runs (24 atoms, 14 bands): from 13 s (242 irreducible k-points) to 14 s (473 irreducible k-points) on 4 vCPUs (AMD EPYC), summing to 41 s.", "BoltzTraP2, band interpolation and search for valleys (24 atoms, 14 bands, 199 irreducible k-points): 2 s on 4 vCPUs (Intel Xeon).", "Together these used 2.1 vCPU-hours."]}}